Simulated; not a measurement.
{"material": "amorphous Al₆₁B₃₉ oxide", "nominal_atomic_percent": {"Al": 24.4, "B": 15.6, "O": 60.0}, "how_its_cells_were_made": "The learned potential PET-MAD-S 1.6 cooled 6 melts of about 100 atoms (starting temperature 3300 to 3700 K) at 90 to 100 K/ps, with its pressure corrected to DFT's, to 45% of their starting temperature, and then to 300 K in a few ps. VASP, in r²SCAN+rVV10 without spin, then relaxed each glass's atoms and volume at 0 K. Springs kept the hot anions from pairing. So fast a quench leaves more disorder than a real glass has, and the composition may really crystallise or unmix.", "cell": "Number 4 of 6. One cell's values scatter about the glass's.", "atoms_in_the_cell": {"Al": 25, "B": 15, "O": 60}, "structure": {"method": "A learned potential's quench, last relaxed in r²SCAN+rVV10 by our DFT code.", "cubic_cell_side_angstrom": 10.25, "positions_angstrom": {"Al": [[7.43, 7.66, 5.87], [2.71, 9.18, 9.53], [5.72, 3.33, 8.84], [4.03, 5.49, 5.4], [7.79, 1.64, 8.94], [9.23, 0.98, 1.71], [2.6, 2.11, 9.34], [1.6, 4.45, 6.89], [1.65, 0.12, 7.0], [5.37, 7.97, 0.65], [9.59, 5.53, 2.26], [7.13, 3.45, 1.47], [4.91, 0.83, 0.34], [3.71, 8.56, 5.18], [0.23, 7.4, 7.33], [4.09, 1.19, 5.01], [4.58, 5.23, 1.03], [6.55, 1.28, 3.24], [1.0, 7.17, 0.59], [7.86, 8.7, 2.8], [6.82, 2.87, 5.9], [9.02, 4.44, 5.39], [9.7, 2.31, 6.86], [4.03, 2.7, 2.09], [6.46, 6.53, 8.77]], "B": [[1.83, 4.68, 1.22], [9.54, 6.95, 4.73], [9.97, 2.33, 9.56], [2.37, 3.35, 4.41], [5.84, 9.35, 4.33], [3.69, 6.86, 2.98], [1.39, 7.42, 3.55], [4.78, 1.12, 7.66], [2.84, 6.93, 7.48], [3.45, 4.78, 8.76], [9.02, 9.74, 7.13], [6.05, 9.6, 8.73], [6.33, 5.19, 6.78], [9.2, 6.77, 9.74], [0.68, 3.04, 2.67]], "O": [[1.7, 8.69, 0.54], [2.66, 4.26, 5.43], [8.33, 7.66, 4.22], [5.67, 6.29, 0.12], [2.54, 8.19, 8.04], [4.61, 9.93, 4.16], [8.85, 0.76, 7.57], [0.12, 9.23, 7.06], [5.43, 3.89, 1.9], [8.18, 4.65, 2.0], [8.57, 2.62, 5.45], [9.1, 9.59, 2.11], [1.0, 6.72, 2.47], [9.55, 5.58, 4.11], [6.42, 6.63, 6.88], [5.85, 2.0, 4.68], [7.38, 4.63, 5.94], [3.95, 6.9, 1.66], [4.15, 1.7, 6.64], [1.56, 6.22, 7.11], [8.14, 6.46, 9.08], [5.77, 8.22, 5.05], [3.36, 1.83, 0.7], [0.62, 4.19, 1.8], [9.22, 6.78, 6.16], [9.17, 1.38, 10.23], [6.85, 2.84, 10.09], [2.78, 9.95, 5.71], [3.02, 4.26, 1.76], [6.34, 4.82, 8.19], [3.32, 2.46, 3.89], [4.56, 1.79, 8.91], [9.2, 2.89, 8.55], [0.58, 7.64, 4.6], [6.12, 8.3, 9.08], [7.0, 9.95, 3.9], [4.24, 5.92, 3.75], [4.3, 4.24, 9.71], [0.08, 7.25, 9.09], [1.13, 3.41, 3.92], [3.56, 7.05, 6.15], [2.79, 7.8, 3.65], [6.43, 8.35, 1.93], [0.99, 2.58, 9.82], [2.32, 0.44, 8.65], [2.61, 3.82, 8.21], [5.28, 10.07, 7.66], [9.49, 6.69, 0.86], [6.58, 0.32, 9.59], [4.29, 9.4, 0.14], [5.27, 1.29, 2.04], [1.04, 1.69, 6.61], [10.24, 4.09, 6.55], [7.95, 9.0, 6.83], [3.63, 6.04, 8.32], [1.8, 5.59, 0.25], [5.17, 4.53, 6.19], [6.62, 2.3, 7.58], [0.34, 1.83, 2.36], [7.82, 1.96, 2.31]]}}, "density": {"method": "The volume that VASP's r²SCAN+rVV10 gave after the learned potential's quench.", "known_error": "It was 4% from the measured density (root mean square) in 45 oxide glasses and dense films.", "g_per_cm3": 2.77}, "thermal_conductivity": {"method": "Calculated by the harmonic theory of Allen and Feldman, in r²SCAN+rVV10 without spin, by our plane-wave PAW DFT code. That relaxed the cell's atoms again at its volume, to 0.003 eV/Å, and found its force constants by perturbation theory, at 500 eV and Γ. They were interpolated to 4×4×4 wavevectors, with the long-ranged forces of the Born charges. A mode's diffusivity sums its couplings to the others by the heat flux, and we gave that sum's delta function a Gaussian's standard deviation of 1.7 meV, which is four spacings of the lower half of the modes. The modes have Bose–Einstein statistics, and the structure is frozen at every temperature. Anharmonicity, the long free paths of sound waves, any electrons' heat and a film's interfaces are left out.", "known_error": "It usually reads low, and it failed its check on films. For about 55 bulk oxide glasses at room temperature, it gave a median 0.8 of the measured value, and 0.65 to 1.1 for eight in ten. About a quarter of those were measured as diffusivities, which we multiplied by our own heat capacities. For 19 oxide and nitride films the median was 0.8 too, but that range was 0.5 to 1.6, and it predicted the changes between one laboratory's films no better than assuming none. In–Zn and In–Ga–Zn oxides read 0.45 to 0.75, and no oxide of Hf or Zr could be checked. Other temperatures are nearly unchecked, and the cold values can be much lower still, as Si₃N₄'s was at 100 K.", "at_300_k_w_per_m_k": 1.05, "along_x_y_and_z_at_300_k_w_per_m_k": [1.04, 1.09, 1.03], "by_temperature_w_per_m_k": {"100 K": 0.445, "150 K": 0.672, "200 K": 0.841, "250 K": 0.964, "300 K": 1.05, "400 K": 1.17, "500 K": 1.25, "600 K": 1.29}}, "dielectric_response": {"method": "Perturbation theory in r²SCAN+rVV10 by our DFT code, on a shifted 2×2×2 mesh, with the ions' part from the harmonic modes at Γ. One soft mode can dominate that part in a cell.", "known_error": "These weren't themselves checked against measurements. In 356 oxide cells both constants were a median 2% above those of a method in VASP, whose static constant erred by about 25% against measured oxides. That one was 1.6 to 1.8 times too high for five of nine films with much La or Zr, and only 0.4 to 0.6 of the four highest measured constants, those of Nb₂O₅, SrTa₂O₆, LaLuO₃ and a bismuth borate.", "electronic_dielectric_constant": 2.61, "static_dielectric_constant": 6.64, "mean_born_charges_e": {"Al": 2.8, "B": 2.21, "O": -1.72}}, "run_times": ["r²SCAN+rVV10 relaxation, perturbation theory with a field and Allen–Feldman sums in our DFT code (100 atoms): 302 s on 16 vCPUs (AMD EPYC)."]}